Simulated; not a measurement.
{"material": "amorphous La₂Si₂O₇", "defect": "Pt in place of Si", "method": "These results are calculated by density functional theory, in the hybrid HSE06 unless a key names another functional. The film is modelled by 6 periodic cells, with no surface, which were chosen from 8 for a low energy, a wide gap and few dangling bonds. First the learned potential PET-MAD-S 1.6 quenched them from the melt at about 70 K/ps, with springs to keep hot anions from pairing. r²SCAN then aged each by keeping whichever of over 100 local disturbances lowered it, and r²SCAN+rVV10 relaxed it to zero stress. Plain r²SCAN then relaxed its atoms once more. Each site is a random Si atom of a cell. The film only relaxes about the defect, and isn't melted or annealed with it, so an impurity that was there during growth may be bonded otherwise. Our plane-wave PAW DFT code relaxed each charge at fixed volume and spin, first in r²SCAN (500 eV) from distorted starts and from the neighbouring charges' structures, and then in HSE06 (450 eV) from the best of those, and at some sites also from the bond that two holes make in the cell with nothing added, at Γ. Spin–orbit coupling and zero-point motion are left out. Charged cells have Kumagai and Oba's correction, and vertical levels that of Gake et al., both in our own code, with the film's dielectric constants from perturbation theory in r²SCAN, at Γ in one to three of its cells. A carrier that is trapped away from the defect gets a point charge of its own, even in a neutral cell. Where such a neutral has one pair and no spin, the defect's point charge is shifted by the dipole of the ions' moves. With a distant carrier the correction is rough, and can be off by more than the error stated below.", "known_error": "In our tests, mostly on vacancies, H and main-group guests in oxides and nitrides, a site's thermodynamic level in HSE06 moved by 0.05 eV in VASP at the same structures (root mean square), by 0.2 in a cell four times as large, and by 0.2 with 60% more starts, which moved a mean of six sites by 0.1. Most hardly moved, and a few by 1 eV or more. Those starts moved HSE06's vertical levels by 0.4 eV, and formation energies in both HSE06 and r²SCAN by 0.2, apart from two sites in Si₃N₄. Where we compared them, HSE06's gaps of such cells lay from about 1.5 eV under measured ones (SiO₂ and AlN) to about 1 over (Nb₂O₅), so whether a level near an edge is in a real film's gap isn't settled.", "check_against_measurements": "In HSE06, eleven vertical levels in amorphous oxides were 0.9 eV from measured absorption, photoemission and detrapping energies (root mean square), which misses our bar of 0.6, though an absorption also has the attraction that these leave out. The error in a change was 1.2 eV, against 2.1 for predicting none. HSE06's thermodynamic levels in two silicate glasses failed against redox potentials in melts: under 80% of pairs were in order, and changes were worse than predicting none. A melt compensates each charge and these cells don't, and the errors follow the defect's charge, by about 1 eV for each unit.", "definitions": "A level is the Fermi level at which two relaxed charges are equal in energy, whatever barrier lies between them. A vertical level keeps the atoms of its first charge, and has no attraction between electron and hole. Each method's edges are its own highest filled and lowest empty levels of the same cell with nothing added. They can be tail states, and they and the film's own traps can lie on the miscoordinated atoms that a fast quench leaves. U is the level at which a charge gains an electron less that at which it loses one. It is given only at sites where every carrier is on or beside the defect, and the spin on the Pt changes in both steps with no bond between anions made or broken, so its mean needn't be the difference of the mean levels. A carrier counts as spread if under about half of it lies in a sphere of 15 atoms' volume. So small a cell can't hold a shallow, hydrogen-like state. A state with no unpaired electron is spin-restricted. Some vertical levels' final states were also tried with two unpaired electrons, of parallel or opposed spins, and the lowest that is on or beside the defect counts. Each method has its own state of each charge, which is the lowest that it found before any correction, except that one with a spread carrier has to be 0.7 eV lower to count, and one with a carrier trapped elsewhere 0.5 eV. Charges that weren't tried can be lower, as the film itself can trap further carriers. A bond is any contact within 0.45 Å of the covalent radii's sum that no third atom bridges at over 80°. But two cations, or two anions, that have two N or O neighbours in common count as bonded only if they share a filled orbital near the gap. Formation energies have the Fermi level at the method's own valence edge, and exchange atoms with fcc Pt and Si. They leave out what the glass itself gained, where undoing the defect shows a gain. If the Pt held all the change, its formal valence would be the charge plus 4.", "charges_tried": ["+1", "0", "−1", "−2", "−3", "−4"], "sites": 6, "levels": [{"charges": "+1/0", "above_valence_edge_in_hse06_ev": null, "below_conduction_edge_in_hse06_ev": null, "above_valence_edge_by_site_in_hse06_ev": [1.4, 0.99, 1.31, null, 1.32, 1.29], "above_valence_edge_where_all_carriers_are_on_or_beside_the_defect_in_hse06_ev": null, "above_valence_edge_in_r2scan_ev": null, "notes_on_hse06": ["At 1 of the 6 sites the spin changes on the atoms beside the Pt, and hardly on the Pt itself.", "At 1 of the 6 sites there is no value, as at charge +1 two holes may do better in the bond that they make in the cell with nothing added, which the search didn't settle.", "At 1 of the 6 sites a carrier lies mainly on the film's atoms beyond the defect's first neighbours at charge +1, in a trap that the film has anyway or that the defect made."]}, {"charges": "0/−1", "above_valence_edge_in_hse06_ev": {"mean": 1.99, "standard_deviation": 0.56, "sites": 6}, "below_conduction_edge_in_hse06_ev": {"mean": 3.85, "standard_deviation": 0.37, "sites": 6}, "above_valence_edge_by_site_in_hse06_ev": [3.04, 1.99, 1.87, 1.63, 1.42, 1.98], "above_valence_edge_in_r2scan_ev": {"mean": 1.33, "standard_deviation": 0.49, "sites": 6}}, {"charges": "−1/−2", "above_valence_edge_in_hse06_ev": {"mean": 2.5, "standard_deviation": 0.37, "sites": 6}, "below_conduction_edge_in_hse06_ev": {"mean": 3.33, "standard_deviation": 0.31, "sites": 6}, "above_valence_edge_by_site_in_hse06_ev": [2.84, 2.63, 2.22, 2.28, 2.07, 2.98], "above_valence_edge_in_r2scan_ev": {"mean": 1.87, "standard_deviation": 0.32, "sites": 6}}, {"charges": "−2/−3", "above_valence_edge_in_hse06_ev": {"mean": 4.2, "standard_deviation": 0.68, "sites": 6}, "below_conduction_edge_in_hse06_ev": {"mean": 1.63, "standard_deviation": 0.66, "sites": 6}, "above_valence_edge_by_site_in_hse06_ev": [3.9, 4.86, 4.24, 5.01, 3.14, 4.07], "above_valence_edge_in_r2scan_ev": {"mean": 3.25, "standard_deviation": 0.57, "sites": 6}}, {"charges": "−3/−4", "above_valence_edge_in_hse06_ev": {"mean": 3.58, "standard_deviation": 0.29, "sites": 6}, "below_conduction_edge_in_hse06_ev": {"mean": 2.26, "standard_deviation": 0.35, "sites": 6}, "above_valence_edge_by_site_in_hse06_ev": [3.43, 3.87, 3.68, 3.09, 3.58, 3.81], "above_valence_edge_in_r2scan_ev": {"mean": 2.82, "standard_deviation": 0.28, "sites": 6}}, {"charges": "0/−2", "above_valence_edge_in_hse06_ev": {"mean": 2.24, "standard_deviation": 0.43, "sites": 6}, "below_conduction_edge_in_hse06_ev": {"mean": 3.59, "standard_deviation": 0.28, "sites": 6}, "above_valence_edge_by_site_in_hse06_ev": [2.94, 2.31, 2.04, 1.95, 1.75, 2.48], "above_valence_edge_in_r2scan_ev": {"mean": 1.6, "standard_deviation": 0.38, "sites": 6}}, {"charges": "−2/−4", "above_valence_edge_in_hse06_ev": {"mean": 3.89, "standard_deviation": 0.34, "sites": 6}, "below_conduction_edge_in_hse06_ev": {"mean": 1.94, "standard_deviation": 0.35, "sites": 6}, "above_valence_edge_by_site_in_hse06_ev": [3.66, 4.37, 3.96, 4.05, 3.36, 3.94], "above_valence_edge_in_r2scan_ev": {"mean": 3.03, "standard_deviation": 0.25, "sites": 6}}], "vertical_levels": [{"from_charge": "+1", "to_charge": "0", "above_valence_edge_in_hse06_ev": null, "below_conduction_edge_in_hse06_ev": null, "above_valence_edge_by_site_in_hse06_ev": [2.91, 2.3, 2.5, null, null, 2.48], "notes_on_hse06": ["At 2 of the 6 sites there is no value, as a carrier lay away from the defect, the orbital nearest the gap wasn't the defect's, the changed state wasn't found on it, a calculation failed, or a relaxed state is in doubt. Any mean leaves such sites out."]}, {"from_charge": "0", "to_charge": "+1", "above_valence_edge_in_hse06_ev": {"mean": -0.04, "standard_deviation": 0.19, "sites": 6}, "below_conduction_edge_in_hse06_ev": {"mean": 5.88, "standard_deviation": 0.13, "sites": 6}, "above_valence_edge_by_site_in_hse06_ev": [0.15, -0.12, 0.23, -0.16, -0.23, -0.14], "notes_on_hse06": ["At 4 of the 6 sites it lies within the valence band."]}, {"from_charge": "0", "to_charge": "−1", "above_valence_edge_in_hse06_ev": {"mean": 3.57, "standard_deviation": 1.0, "sites": 6}, "below_conduction_edge_in_hse06_ev": {"mean": 2.26, "standard_deviation": 0.87, "sites": 6}, "above_valence_edge_by_site_in_hse06_ev": [5.53, 3.36, 3.14, 2.71, 3.57, 3.11]}, {"from_charge": "−1", "to_charge": "0", "above_valence_edge_in_hse06_ev": {"mean": 0.61, "standard_deviation": 0.27, "sites": 6}, "below_conduction_edge_in_hse06_ev": {"mean": 5.23, "standard_deviation": 0.19, "sites": 6}, "above_valence_edge_by_site_in_hse06_ev": [0.81, 0.58, 0.67, 0.58, 0.12, 0.89]}, {"from_charge": "−1", "to_charge": "−2", "above_valence_edge_in_hse06_ev": {"mean": 3.86, "standard_deviation": 0.43, "sites": 6}, "below_conduction_edge_in_hse06_ev": {"mean": 1.98, "standard_deviation": 0.31, "sites": 6}, "above_valence_edge_by_site_in_hse06_ev": [4.44, 4.08, 3.59, 3.46, 3.4, 4.18]}, {"from_charge": "−2", "to_charge": "−1", "above_valence_edge_in_hse06_ev": {"mean": 1.21, "standard_deviation": 0.31, "sites": 6}, "below_conduction_edge_in_hse06_ev": {"mean": 4.63, "standard_deviation": 0.35, "sites": 6}, "above_valence_edge_by_site_in_hse06_ev": [1.17, 1.18, 1.11, 1.13, 0.86, 1.79]}, {"from_charge": "−2", "to_charge": "−3", "above_valence_edge_in_hse06_ev": {"mean": 6.5, "standard_deviation": 0.36, "sites": 4}, "below_conduction_edge_in_hse06_ev": {"mean": -0.62, "standard_deviation": 0.16, "sites": 4}, "above_valence_edge_by_site_in_hse06_ev": [6.74, 6.72, 6.59, null, 5.97, null], "notes_on_hse06": ["At 4 of the 6 sites it lies within the conduction band.", "At 2 of the 6 sites there is no value, as a carrier lay away from the defect, the orbital nearest the gap wasn't the defect's, the changed state wasn't found on it, or a calculation failed. Any mean leaves such sites out."]}, {"from_charge": "−3", "to_charge": "−2", "above_valence_edge_in_hse06_ev": {"mean": 1.91, "standard_deviation": 0.6, "sites": 6}, "below_conduction_edge_in_hse06_ev": {"mean": 3.92, "standard_deviation": 0.64, "sites": 6}, "above_valence_edge_by_site_in_hse06_ev": [1.5, 2.86, 1.55, 2.45, 1.48, 1.61]}, {"from_charge": "−3", "to_charge": "−4", "above_valence_edge_in_hse06_ev": {"mean": 5.28, "standard_deviation": 0.63, "sites": 6}, "below_conduction_edge_in_hse06_ev": {"mean": 0.55, "standard_deviation": 0.75, "sites": 6}, "above_valence_edge_by_site_in_hse06_ev": [4.57, 6.25, 4.8, 5.74, 5.37, 4.96], "notes_on_hse06": ["At 2 of the 6 sites it lies within the conduction band."]}, {"from_charge": "−4", "to_charge": "−3", "above_valence_edge_in_hse06_ev": {"mean": 2.16, "standard_deviation": 0.4, "sites": 6}, "below_conduction_edge_in_hse06_ev": {"mean": 3.68, "standard_deviation": 0.32, "sites": 6}, "above_valence_edge_by_site_in_hse06_ev": [2.29, 2.16, 2.54, 1.73, 1.63, 2.6]}], "u_by_charge_in_hse06_ev": {"0": null, "−1": {"mean": 0.52, "standard_deviation": 0.41, "sites": 6}, "−2": {"mean": 1.7, "standard_deviation": 0.73, "sites": 6}, "−3": {"mean": -0.62, "standard_deviation": 0.79, "sites": 6}}, "states_in_hse06": [{"charge": "+1", "sites_by_where_its_carriers_lie": null, "sites_where_it_is_the_lowest_of_the_charges_tried_somewhere_in_the_gap": 5, "sites_where_the_lowest_charge_is_unknown_as_one_has_no_energy": 1, "sites_by_unpaired_electrons": null, "sites_by_element_with_most_spin": null, "sites_with_a_new_bond_between_anions": null, "spin_on_the_added_Pt_where_the_state_has_unpaired_electrons": null, "bonds_of_the_added_Pt": null, "formation_energy_in_r2scan_ev": null}, {"charge": "0", "sites_by_where_its_carriers_lie": {"on or beside the defect": 6}, "sites_where_it_is_the_lowest_of_the_charges_tried_somewhere_in_the_gap": 5, "sites_where_the_lowest_charge_is_unknown_as_one_has_no_energy": 1, "sites_by_unpaired_electrons": {"0": 3, "2": 3}, "sites_by_element_with_most_spin": {"Pt": 3}, "spin_on_the_added_Pt_where_the_state_has_unpaired_electrons": {"mean": 0.91, "standard_deviation": 0.06, "sites": 3}, "bonds_of_the_added_Pt": {"O": {"mean_number": 4.7, "mean_length_angstrom": 1.97}, "La": {"mean_number": 0.3, "mean_length_angstrom": 3.44}}, "formation_energy_in_r2scan_ev": {"mean": 8.91, "standard_deviation": 0.37, "sites": 6}}, {"charge": "−1", "sites_by_where_its_carriers_lie": {"on or beside the defect": 6}, "sites_where_it_is_the_lowest_of_the_charges_tried_somewhere_in_the_gap": 4, "sites_where_the_lowest_charge_is_unknown_as_one_has_no_energy": 1, "sites_by_unpaired_electrons": {"1": 6}, "sites_by_element_with_most_spin": {"Pt": 5, "O": 1}, "spin_on_the_added_Pt_where_the_state_has_unpaired_electrons": {"mean": 0.5, "standard_deviation": 0.09, "sites": 6}, "bonds_of_the_added_Pt": {"O": {"mean_number": 4.3, "mean_length_angstrom": 2.01}, "La": {"mean_number": 0.3, "mean_length_angstrom": 3.3}}, "formation_energy_in_r2scan_ev": {"mean": 10.24, "standard_deviation": 0.37, "sites": 6}}, {"charge": "−2", "sites_by_where_its_carriers_lie": {"on or beside the defect": 6}, "sites_where_it_is_the_lowest_of_the_charges_tried_somewhere_in_the_gap": 5, "sites_where_the_lowest_charge_is_unknown_as_one_has_no_energy": 1, "sites_by_unpaired_electrons": {"0": 6}, "bonds_of_the_added_Pt": {"O": {"mean_number": 4.0, "mean_length_angstrom": 2.04}, "La": {"mean_number": 0.5, "mean_length_angstrom": 3.19}}, "formation_energy_in_r2scan_ev": {"mean": 12.11, "standard_deviation": 0.65, "sites": 6}}, {"charge": "−3", "sites_by_where_its_carriers_lie": {"on or beside the defect": 6}, "sites_where_it_is_the_lowest_of_the_charges_tried_somewhere_in_the_gap": 1, "sites_where_the_lowest_charge_is_unknown_as_one_has_no_energy": 1, "sites_by_unpaired_electrons": {"1": 6}, "sites_by_element_with_most_spin": {"Pt": 6}, "spin_on_the_added_Pt_where_the_state_has_unpaired_electrons": {"mean": 0.67, "standard_deviation": 0.06, "sites": 6}, "bonds_of_the_added_Pt": {"O": {"mean_number": 2.5, "mean_length_angstrom": 2.04}, "La": {"mean_number": 0.7, "mean_length_angstrom": 3.02}}, "formation_energy_in_r2scan_ev": {"mean": 15.36, "standard_deviation": 0.68, "sites": 6}}, {"charge": "−4", "sites_by_where_its_carriers_lie": {"on or beside the defect": 6}, "sites_where_it_is_the_lowest_of_the_charges_tried_somewhere_in_the_gap": 5, "sites_where_the_lowest_charge_is_unknown_as_one_has_no_energy": 1, "sites_by_unpaired_electrons": {"0": 6}, "bonds_of_the_added_Pt": {"O": {"mean_number": 2.0, "mean_length_angstrom": 2.02}, "La": {"mean_number": 1.2, "mean_length_angstrom": 2.95}}, "formation_energy_in_r2scan_ev": {"mean": 18.18, "standard_deviation": 0.7, "sites": 6}}], "film": {"cells": 6, "atoms_in_a_cell": {"La": 20, "O": 70, "Si": 20}, "atoms_of_all_its_cells_by_number_of_bonds_in_r2scan": {"La": {"6": 12, "7": 42, "8": 59, "9": 7}, "O": {"2": 26, "3": 247, "4": 147}, "Si": {"4": 120}}, "density_in_r2scan_rvv10_g_per_cm3": 4.7, "static_dielectric_constant_in_r2scan": 13.55, "electronic_dielectric_constant_in_r2scan": 3.26, "gap_in_hse06_ev": 5.83, "gap_in_r2scan_ev": 4.61, "cells_found_to_trap_one_hole_stably_with_nothing_added_in_hse06": "6 of 6", "level_of_that_hole_above_valence_edge_in_hse06_ev": {"mean": 1.02, "standard_deviation": 0.19, "sites": 6}, "cells_found_to_trap_one_electron_stably_with_nothing_added_in_hse06": "6 of 6", "level_of_that_electron_above_valence_edge_in_hse06_ev": {"mean": 5.15, "standard_deviation": 0.28, "sites": 6}}, "run_times": ["a batch of r²SCAN relaxations in our DFT code, 247 runs (110 atoms): 13 to 1,148 s each on 16 vCPUs (AMD EPYC, Intel Xeon).", "a batch of HSE06 relaxations in our DFT code, 58 runs (110 atoms): 52 to 2,533 s each on 16 vCPUs (AMD EPYC, Intel Xeon).", "a batch of HSE06 single points in our DFT code, 6 runs (110 atoms): 825 to 3,079 s each on 16 vCPUs (AMD EPYC).", "a further HSE06 single point in our DFT code (110 atoms): 432 s on 8 vCPUs (Intel Xeon).", "a further HSE06 relaxation in our DFT code (110 atoms): 451 s on 16 vCPUs (Intel Xeon).", "a further HSE06 relaxation in our DFT code, 2 runs (110 atoms): 624 to 1,801 s each on 8 vCPUs (Intel Xeon).", "a further r²SCAN relaxation in our DFT code (110 atoms): 71 s on 16 vCPUs (Intel Xeon)."]}